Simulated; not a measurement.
{"formula": "Cd2Os2O7", "space_group": "Fd-3m", "property": "infrared spectrum", "method": {"name": "r²SCAN, from the harmonic vibrations at Γ and the Born charges, with those charges from Berry phases, and with the electronic permittivity in HSE06", "program": "dft", "known_error": "In our tests of r²SCAN on 200 measured infrared and Raman lines of 41 crystals, half of the frequencies were within 1.6% and nine in ten within 7%, soft ones worst, but no intensity was compared with a measurement; none of those tests was on a magnet."}, "notes": ["In our tests HSE06's electronic permittivity was 5% below the measured one in MnO, and 7 to 25% below PBEsol+U's in four oxides.", "By symmetry, the optical modes are A1g + Eg + 4T2g, seen in Raman spectra alone; 7T1u, seen in infrared spectra alone; and 3A2u + 3Eu + 2T1g + 4T2u, seen in neither.", "Only a few kinds of bond are examined in naming a mode's motion, so it may also stretch others.", "The magnetic order has less symmetry than the atoms, and the modes are averaged over its domains, so any splitting that it causes is left out.", "The lines are at their harmonic, transverse frequencies. Stability away from Γ wasn't calculated. Intensities are areas, averaged over directions and for a mole of the formula as it's written. A relative one has the largest as 100, and is null where symmetry forbids the line. Only the main shares of the kinetic energy are given.", "The values leave out spin–orbit coupling.", "The remaining notes are on the crystal's structure and ground state.", "With spin–orbit coupling a gap in r²SCAN is usually too narrow, so it needn't be nearer the real one than the gap without.", "The magnetic orders were compared without spin–orbit coupling, which is strong on Os, and can change which is lowest.", "r²SCAN can choose the wrong magnetic order, or give one to a crystal that really has none."], "caution": "The crystal's structure or ground state is in some doubt; see the notes after the results.", "structure": {"origin_choice": 2, "cell": {"a": 10.196}, "sites": [["Cd", "16c", 0, 0, 0], ["Os", "16d", 0.5, 0.5, 0.5], ["O", "8a", 0.125, 0.125, 0.125], ["O", "48f", 0.4309, 0.125, 0.125]], "relaxed_in": "r²SCAN", "starting_structure": "a calculated one from the Materials Project"}, "values": {"infrared_active_lines": 7, "strongest_line_cm-1": 597, "its_intensity_km_per_mol": 12124, "total_intensity_km_per_mol": 18358, "highest_polar_longitudinal_frequency_cm-1": 770, "lines": [{"frequency_cm-1": 81, "symmetry": "T2u", "relative_intensity": null, "raman_active": false, "kinetic_energy": "Cd 98%"}, {"frequency_cm-1": 88, "symmetry": "Eu", "relative_intensity": null, "raman_active": false, "kinetic_energy": "Cd 90%"}, {"frequency_cm-1": 89, "symmetry": "T1u", "relative_intensity": 0, "raman_active": false, "kinetic_energy": "Cd 62%, Os 30%"}, {"frequency_cm-1": 113, "symmetry": "T1u", "relative_intensity": 2, "raman_active": false, "kinetic_energy": "Cd 91%"}, {"frequency_cm-1": 134, "symmetry": "T2u", "relative_intensity": null, "raman_active": false, "kinetic_energy": "Os 89%"}, {"frequency_cm-1": 175, "symmetry": "Eu", "relative_intensity": null, "raman_active": false, "kinetic_energy": "Os 61%, O 30%"}, {"frequency_cm-1": 185, "symmetry": "T1g", "relative_intensity": null, "raman_active": false, "kinetic_energy": "O 100%"}, {"frequency_cm-1": 212, "symmetry": "T1u", "relative_intensity": 5, "raman_active": false, "kinetic_energy": "Os 76%, O 21%"}, {"frequency_cm-1": 214, "symmetry": "A2u", "relative_intensity": null, "raman_active": false, "kinetic_energy": "Cd 99%"}, {"frequency_cm-1": 234, "symmetry": "T2g", "relative_intensity": null, "raman_active": true, "kinetic_energy": "O 100%"}, {"frequency_cm-1": 264, "symmetry": "Eg", "relative_intensity": null, "raman_active": true, "kinetic_energy": "O 100%"}, {"frequency_cm-1": 281, "symmetry": "A2u", "relative_intensity": null, "raman_active": false, "kinetic_energy": "Os 99%"}, {"frequency_cm-1": 305, "symmetry": "T2u", "relative_intensity": null, "raman_active": false, "kinetic_energy": "O 94%"}, {"frequency_cm-1": 352, "symmetry": "T2g", "relative_intensity": null, "raman_active": true, "kinetic_energy": "O 100%"}, {"frequency_cm-1": 357, "symmetry": "T1u", "relative_intensity": 39, "raman_active": false, "kinetic_energy": "O 72%, Os 21%"}, {"frequency_cm-1": 382, "symmetry": "T1u", "relative_intensity": 3, "raman_active": false, "kinetic_energy": "O 94%"}, {"frequency_cm-1": 395, "symmetry": "Eu", "relative_intensity": null, "raman_active": false, "kinetic_energy": "O 70%, Os 28%"}, {"frequency_cm-1": 441, "symmetry": "A2u", "relative_intensity": null, "raman_active": false, "kinetic_energy": "O 99%"}, {"frequency_cm-1": 442, "symmetry": "T1u", "relative_intensity": 2, "raman_active": false, "kinetic_energy": "O 89%"}, {"frequency_cm-1": 452, "symmetry": "T2g", "relative_intensity": null, "raman_active": true, "kinetic_energy": "O 100%"}, {"frequency_cm-1": 488, "symmetry": "A1g", "relative_intensity": null, "raman_active": true, "kinetic_energy": "O 100%"}, {"frequency_cm-1": 597, "symmetry": "T1u", "relative_intensity": 100, "raman_active": false, "kinetic_energy": "O 95%", "motion": "stretches Os–O"}, {"frequency_cm-1": 656, "symmetry": "T2u", "relative_intensity": null, "raman_active": false, "kinetic_energy": "O 97%", "motion": "stretches Os–O"}, {"frequency_cm-1": 726, "symmetry": "T1g", "relative_intensity": null, "raman_active": false, "kinetic_energy": "O 100%", "motion": "stretches Os–O"}, {"frequency_cm-1": 803, "symmetry": "T2g", "relative_intensity": null, "raman_active": true, "kinetic_energy": "O 100%", "motion": "stretches Os–O"}]}, "measured": ["The measured highest Raman-active phonon that isn't an LO mode is about 774 cm⁻¹, at 15 K, by Raman scattering, on a single crystal (Nguyen et al., Nature Communications, 2017).", "A measured frequency includes anharmonicity, which a harmonic one leaves out, and a mode that the measurement doesn't see can lie higher."], "ground_state": {"method": "r²SCAN", "program": "dft", "energy_above_hull_meV_per_atom": 0, "magnetic_order": "antiferromagnetic"}, "notes_on_the_results": {"notes": ["The Born charges, as means over directions and each element's atoms, are 2.55 for Cd, 7.94 for Os and −3.00 for O. A line's dipole needn't follow from the mean Born charges, since their principal values run from −5.93 to −1.28 for O. A flat surface's strongest phonon polariton, at which the permittivity is −1, lies at 751 cm⁻¹.", "The remaining notes are on the crystal's structure and ground state.", "In its magnetic order, a distortion shifts atoms by up to 0.07 Å, which is averaged out in the structure that is given.", "The ground state's band edges weren't searched for again with spin–orbit coupling, so its gap with that may be too wide.", "Without a U, the gap in r²SCAN of a compound with moments on an open d shell can be several times too narrow."]}, "run_times": {"this_property": ["r²SCAN finite-difference Γ-point phonons with their ground state (44 atoms, 72 k-points, spin-polarised): 19 min on 16 vCPUs (AMD EPYC).", "r²SCAN single point with Berry-phase polarisation, 18 runs (44 atoms, 100 k-points, spin-polarised): 41 s to 4.9 min each on 16 vCPUs, summing to 50 min.", "HSE06 single point (44 atoms, 3×3×3 k-mesh, spin-polarised): 3.9 min on 16 vCPUs (Intel Xeon).", "HSE06 DFPT permittivity and Born charges with their ground state (44 atoms, 3×3×3 k-mesh, further k-points of its own for the field's response, spin-polarised): 40 min on 32 vCPUs (Intel Xeon).", "Together these used 41 vCPU-hours."]}}